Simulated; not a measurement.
{"molecule": "TaH4", "what": "The cross section and rate for the ionisation of tantalum tetrahydride by electrons, with its polarisability, in the gas", "formula": "H4Ta", "about": "Each species is calculated as one molecule in vacuum, in its lowest form found. Molecules are chosen to fill series, and some have never been made.", "series": ["The ions of MH4, in the gas", "The ions of TaX4, in the gas", "The ions of TaHₙ, in the gas", "The ions of TaH₄₋ₙFₙ, in the gas", "The ions of TaH₄₋ₙClₙ, in the gas"], "method": {"structure": "The lowest form found of the neutral, a doublet, from starts that the learned potential OrbMol-v2 proposed. It was relaxed in ωB97X-D3(BJ), in PySCF.", "cross_section": "The binary-encounter-Bethe (BEB) model of Kim and Rudd (Phys. Rev. A 50, 3954), a formula with no fitted constant, on the binding and kinetic energies of Hartree–Fock orbitals from PySCF 2.15.1. Those are in def2-TZVP. The level with the largest share (100%) of the orbital that ωB97X-D3(BJ)'s ion lacks is moved to ωB97M-V's vertical ionisation energy, as is any that lies above that, and the others keep Hartree–Fock's energies, which are often too deep. The rates depend strongly on those levels, so they're rougher than the peak. It's the total over all the ions that a collision gives, but leaves out excitation followed by autoionisation. Orbitals of like energies are listed together. Atoms beyond Ne have that basis uncontracted, and SBKJC core potentials, after Huo and Kim (Chem. Phys. Lett. 319, 576). Ionisation from those cores is left out.", "on_G₀W₀'s_levels": "The same sum, on ωB97X-D3(BJ)'s orbitals in that basis, with their binding energies from PySCF's G₀W₀ (density-fitted, by analytic continuation), and with no level moved. Each estimates a band of the photoelectron spectrum, without spin–orbit coupling, though beyond about 20 eV a real band often breaks up into satellites. Levels that DFT puts deeper than 40 eV only keep DFT's energies, and are marked so. A level's make-up is Löwdin's, in the free atoms' orbitals. Each spin has levels of its own, which only roughly stand for the ion's multiplets.", "dipole_and_polarisability": "ωB97M-V without its VV10 term, in PySCF, with all electrons in x2c-TZVPPall and diffuse functions. The polarisability is the electronic part alone, from the dipole in small static fields."}, "checks_against_measurements": ["On 1 measured peak cross section of a transition metal's compound, BEB on Hartree–Fock's levels is off by 0.30 Å² (2.0%), but that is too few to judge. BEB on G₀W₀'s levels is off by 9.7%.", "The rates, and the cross sections away from the peak, aren't checked.", "On 23 measured first photoelectron bands of transition metals' compounds (mostly closed shells), G₀W₀ is off by a mean of 0.25 eV (2.6%) and at most 0.7 eV, which passes the limit of 5% that was set beforehand. Their deeper levels aren't checked.", "On 16 measured polarisabilities (of hydrides, halides, three metallocenes and OsO4), ωB97M-V is off by a mean of 0.31 Å³ (3.6%), which passes the limit of 6% that was set beforehand, as do its trends. It had no case like this one, so this counts as unchecked."], "vertical_ionisation_energy_eV": {"ωB97M-V": 7.94, "PBE0-D3(BJ)": 7.91, "r²SCAN-D4": 7.9, "B2GP-PLYP-D3(BJ)": 7.85, "CCSD(T)": 7.84}, "Hartree–Fock_orbitals_[binding_eV,kinetic_eV,electrons]": [[9.5, 40.0, 1, "moved to the ionisation energy"], [12.0, 20.0, 2], [12.3, 21.0, 4], [13.7, 13.6, 2], [48.9, 46.9, 2], [50.1, 46.7, 2], [51.1, 46.2, 2], [89.0, 36.0, 2]], "BEB_cross_section_Å²": {"8 eV": 0.00555, "10 eV": 0.207, "12 eV": 0.398, "15 eV": 1.6, "20 eV": 3.57, "30 eV": 5.74, "50 eV": 6.94, "70 eV": 7.0, "100 eV": 6.57, "200 eV": 4.99, "500 eV": 2.85, "1000 eV": 1.71}, "its_peak": {"eV": 62, "Å²": 7.04}, "BEB_rate_coefficient_for_Maxwellian_electrons_m³_per_s": {"kT = 2 eV": {"value": 3.2e-16, "with_the_methods'_highest_and_lowest_ionisation_energies": [3.2e-16, 3.3e-16]}, "kT = 3 eV": {"value": 2.2e-15, "with_the_methods'_highest_and_lowest_ionisation_energies": [2.2e-15, 2.3e-15]}, "kT = 5 eV": {"value": 1.3e-14, "with_the_methods'_highest_and_lowest_ionisation_energies": [1.3e-14, 1.3e-14]}, "kT = 10 eV": {"value": 5.9e-14, "with_the_methods'_highest_and_lowest_ionisation_energies": [5.9e-14, 5.9e-14]}}, "on_G₀W₀'s_levels": {"G₀W₀_levels_[binding_eV,kinetic_eV,electrons,make-up]": [[7.7, 38.4, 1, "98% Ta 5d"], [11.4, 21.5, 4, "64% H 1s, 32% Ta 5d"], [11.7, 22.5, 2, "60% H 1s, 36% Ta 5d"], [13.0, 13.7, 2, "57% H 1s, 40% Ta 6s"], [45.0, 46.7, 3, "99% Ta 5p", "DFT's"], [45.7, 46.4, 3, "98% Ta 5p", "DFT's"], [79.8, 36.5, 2, "98% Ta 5s", "DFT's"]], "BEB_cross_section_Å²": {"8 eV": 0.0282, "10 eV": 0.25, "12 eV": 0.621, "15 eV": 2.1, "20 eV": 4.2, "30 eV": 6.44, "50 eV": 7.63, "70 eV": 7.64, "100 eV": 7.14, "200 eV": 5.39, "500 eV": 3.06, "1000 eV": 1.83}, "its_peak": {"eV": 60, "Å²": 7.71}, "BEB_rate_coefficient_for_Maxwellian_electrons_m³_per_s": {"kT = 2 eV": 4.2e-16, "kT = 3 eV": 2.8e-15, "kT = 5 eV": 1.5e-14, "kT = 10 eV": 6.8e-14}, "agreement": "Its first level, at 7.73 eV, is 3% below ωB97M-V's vertical ionisation energy. Its peak is 9% above that on Hartree–Fock's levels, and its rate at kT = 3 eV is 27% above theirs."}, "in_ωB97M-V": {"dipole_moment_D": 0.0, "mean_polarisability_Å³": 7.52}, "atoms_in_ωB97X-D3(BJ)_Å": "Ta 0.000 0.000 0.000; H 0.643 -1.405 -0.871; H 1.027 1.428 -0.228; H -0.041 -0.286 1.750; H -1.629 0.263 -0.651", "run_times": ["ωB97X-D3(BJ) relaxations of a neutral species, with its vibrations, and its single points in four functionals and with spin–orbit coupling, and its ions at that structure, its Hartree–Fock orbitals and its dipole in small fields, in PySCF (5 atoms): 240 s on 4 vCPUs (AMD EPYC).", "ωB97X-D3(BJ) single points of a neutral and its cation, with the neutral's Hartree–Fock orbitals and G0W0 levels, in PySCF (5 atoms): 25 s on 4 vCPUs (AMD EPYC)."]}